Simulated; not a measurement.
{"formula": "Tb2Ru3Ge5", "space_group": "Ibam", "property": "orbital make-up of the electronic states", "method": {"name": "r²SCAN, with Löwdin's projections of the states", "program": "our DFT code", "known_error": "In our tests on 61 crystals, our DFT code and VASP agreed within 0.05 eV on a centre and 1 point on a share nine times in ten, but another choice of orbitals often changes a share by 10 to 60% of itself, and typically moves a centre by 0.1 eV, or by 0.3 for an early metal's d and 0.7 for a metal's p."}, "notes": ["Our DFT code projects the states on free atoms' orbitals, made orthogonal by Löwdin's method, and our own script averages over energy, so counts and shares are approximate.", "A shell's centre is the mean energy of the middle 80% of its filled states, over all its element's atoms, and its marks are the means around their 10% and 90% points. Its count includes its share of the bonds, so a formally empty shell has one too.", "Energies are from the Fermi level, and states are counted down to −12 eV, or −17 for Tb 5d, Ge 4s and Ge 4p. A shell may have gaps between its marks, so its centre is a mean and needn't be a level. Weight in a distant band can pull a mark far out, and the centre too.", "Densities of states are of both spins, and are converged to about 5%, except beside narrow peaks and in dips. Those at the Fermi level are averaged over about 0.1 eV, so beside a steep edge they take in its tail.", "The rest of the states lies in shells that aren't named, such as most elements' outer s, or in no orbital, as between the atoms. Most metals' empty p shells aren't projected on, so their neighbours' counts and shares take in part of that weight.", "The d shell of Tb is wide enough to take in part of the neighbours' states, so its weight in the filled states and at the Fermi level can be too high.", "The remaining notes are on the crystal's structure and ground state.", "Tb is calculated as trivalent, with its 4f electrons held in the core, so their moment and levels are left out. Its PAW file is pslibrary's, regenerated with an added f projector that was set by agreement with VASP."], "caution": "The crystal's structure or ground state is in some doubt; see the notes after the results.", "values": {"filled_shells": {"Tb 5d": {"electrons_per_atom": 2.2, "centre_eV": -2.91, "lower_mark_eV": -8.4, "upper_mark_eV": -0.6}, "Ru 4d": {"electrons_per_atom": 7.5, "centre_eV": -2.58, "lower_mark_eV": -5.1, "upper_mark_eV": -0.9}, "Ge 4s": {"electrons_per_atom": 1.3, "centre_eV": -9.23, "lower_mark_eV": -11.6, "upper_mark_eV": -4.9}, "Ge 4p": {"electrons_per_atom": 2.7, "centre_eV": -3.73, "lower_mark_eV": -7.5, "upper_mark_eV": -1.2}}, "states_at_the_fermi_level_per_eV_per_atom": 0.14, "mean_states_per_eV_per_atom_in_ranges_from_the_fermi_level": {"−1.5 to 0 eV": 0.62, "−0.3 to 0 eV": 0.29, "0 to 0.3 eV": 0.22, "0 to 1.5 eV": 0.38}, "shares_at_the_fermi_level_percent": {"Ru 4d": 44, "Ge 4p": 30, "Tb 5d": 18, "Ge 4s": 3, "the rest": 5}, "states_at_the_fermi_level_per_eV_per_atom_of_its_element": {"Tb 5d": 0.13, "Ru 4d": 0.21, "Ge 4s": 0.01, "Ge 4p": 0.086}}, "structure": {"cell": {"a": 9.82, "b": 12.411, "c": 5.756}, "sites": [["Tb", "8j", 0.2312, 0.3614, 0], ["Ru", "4a", 0, 0, 0.25], ["Ru", "8j", 0.0922, 0.647, 0], ["Ge", "4b", 0.5, 0, 0.25], ["Ge", "8g", 0, 0.208, 0.25], ["Ge", "8j", 0.1739, 0.0891, 0]], "relaxed_in": "r²SCAN", "starting_structure": "a calculated one from the Open Quantum Materials Database"}, "ground_state": {"method": "r²SCAN", "program": "our DFT code", "energy_above_hull_meV_per_atom": 0, "magnetic_order_without_4f_moments": "none"}, "notes_on_the_results": {"notes": ["Within 1.5 eV of the Fermi level the density of states, per eV and atom and averaged over about 0.1 eV, is highest (0.96) at −1.35 eV. Within 1.5 eV of the Fermi level it is lowest (0.14) at +0.05 eV.", "The remaining notes are on the crystal's structure and ground state.", "Learned potentials relaxed some other structures of this formula and put them higher, and DFT didn't calculate them, so one may still be lower."]}, "run_times": {"this_property": ["Our DFT code, r²SCAN single point with density of states (20 atoms, 7×7×7 k-mesh, 13×13×13 k-mesh for the density of states): 2.8 min on 16 vCPUs (AMD EPYC)."]}}